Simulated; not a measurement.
{"formula": "Ni6SbTe2", "space_group": "I4mm", "property": "electric field gradients and quadrupole couplings", "method": {"name": "r²SCAN", "program": "our DFT code", "known_error": "In our tests on 74 crystals, 83 quadrupole couplings of various elements lay typically 10% from the measured ones, and within 25% four times in five, though small ones can be far off."}, "notes": ["The gradients are for atoms at rest. Vzz is the tensor's principal value of largest size. A coupling is the size of eQVzz/h, for the isotope's tabulated quadrupole moment Q (Stone, IAEA, INDC(NDS)-0833, 2021). A site's number counts its element's sites in the structure's order.", "Spin–orbit coupling is left out, which can move the gradients at and beside Sb and Te. In our tests it moved some heavy elements' by next to nothing, and Bi's in Bi₂Se₃ by over half.", "The gradient at Ni1, Ni2, Ni3 and Ni4 is less sure than the known error says. In our repeats of gradients over 0.3 × 10²¹ V/m² that passed our other checks, our DFT code's and VASP's sizes differed by over a quarter at 17 of 48 sites of Ni and 12 of 44 of Ir, against 4% of all others."], "structure": {"cell": {"a": 3.795, "c": 18.933}, "sites": [["Ni", "2a", 0, 0, 0], ["Ni", "2a", 0, 0, 0.3085], ["Ni", "4b", 0, 0.5, 0.0922], ["Ni", "4b", 0, 0.5, 0.4063], ["Sb", "2a", 0, 0, 0.4986], ["Te", "2a", 0, 0, 0.1762], ["Te", "2a", 0, 0, 0.8164]], "relaxed_in": "r²SCAN", "starting_structure": "a calculated one from the Materials Project"}, "values": {"sites": {"Ni1": {"Vzz_1e21_V_per_m2": -3.05, "asymmetry": 0.0, "isotope": "61Ni", "quadrupole_coupling_size_MHz": 11.9, "highest_NQR_line_MHz": 5.97}, "Ni2": {"Vzz_1e21_V_per_m2": -3.11, "asymmetry": 0.0, "isotope": "61Ni", "quadrupole_coupling_size_MHz": 12.2, "highest_NQR_line_MHz": 6.1}, "Ni3": {"Vzz_1e21_V_per_m2": 2.37, "asymmetry": 0.46, "isotope": "61Ni", "quadrupole_coupling_size_MHz": 9.26, "highest_NQR_line_MHz": 4.79}, "Ni4": {"Vzz_1e21_V_per_m2": 2.66, "asymmetry": 0.13, "isotope": "61Ni", "quadrupole_coupling_size_MHz": 10.4, "highest_NQR_line_MHz": 5.21}, "Sb": {"Vzz_1e21_V_per_m2": -2.34, "asymmetry": 0.0, "Vzz_axis": "along c", "isotope": "121Sb", "quadrupole_coupling_size_MHz": 30.8, "highest_NQR_line_MHz": 9.23}, "Te1": {"Vzz_1e21_V_per_m2": 0.92, "asymmetry": 0.0}, "Te2": {"Vzz_1e21_V_per_m2": -8.12, "asymmetry": 0.0}}}, "ground_state": {"method": "r²SCAN", "program": "our DFT code", "energy_above_hull_meV_per_atom": 36, "magnetic_order": "none"}, "notes_on_the_results": {"notes": ["By Löwdin's projections, Sb's p orbital along the axis of Vzz holds 1.24 electrons, and the two across it 1.23 each on average. These counts move charge from anions to cations, so they compare only between sites with like neighbours, and to about 0.03 electron. In our tests an imbalance of under 0.2 electron followed the gradient poorly.", "At Ni1, Ni2, Ni3, Ni4, Te1 and Te2, a coarser mesh of k-points may change the gradient by up to a quarter, or by 0.04 × 10²¹ V/m² where it is small."]}, "run_times": {"this_property": ["Our DFT code, r²SCAN single point with electric field gradients (9 atoms, 2,700 k-points): 31 s on 16 vCPUs (AMD EPYC).", "Our DFT code, r²SCAN single point with electric field gradients (9 atoms, 1,600 k-points): 70 s on 4 vCPUs (AMD EPYC).", "Our DFT code, r²SCAN single point (9 atoms, 675 k-points): 45 s on 4 vCPUs (AMD EPYC).", "Together these used 16 vCPU-minutes."]}}